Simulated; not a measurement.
{"formula": "CeV2O6(IO3)", "space_group": "Pbcm", "property": "magnetic ground state among collinear orders", "method": {"name": "r²SCAN", "program": "dft", "known_error": "On compounds of Ce, Yb and the actinides in our tests, it told rightly whether a magnet has a net moment or is an antiferromagnet in 29 of 41, and gave moments to 30 of 43 that have no magnetic order. Its competing phases and elements may have used any of our builds. Put on one zero, their energies agreed within 0.13 meV per atom in nine of ten, but about one magnetic run in fifty ended in another state."}, "notes": ["The moments are spins alone, and a site's is that within a sphere whose radius is about 0.4 of its atom's shortest bond.", "A label such as V1 counts that element's sites, in the structure's order.", "The values with spin–orbit coupling rest on a further run, with no atom moved and the spins started along c. All the others leave it out. A small change in Ce's spin doesn't show that the coupling matters little.", "r²SCAN leaves the 4f electron of trivalent Ce at the Fermi level, which can make an insulator a metal. A partly filled 4f shell has several states in r²SCAN, and a calculation can end in one that is up to 0.1 eV per atom above the lowest.", "Beside the open 4f shell of trivalent Ce, Eu or Yb, the gap in r²SCAN usually opens at the 4f levels, and was 4 to 8 times too narrow in our tests on five oxides.", "The moment on Ce is the spin alone, without the orbital moment, which opposes the spin and is usually larger."], "caution": "Some of these results are doubtful; see the notes after them.", "values": {"magnetic_order": "ferrimagnetic", "kind_of_order_is_decided_in_this_method": false, "net_moment_μB_per_formula_unit": 0.0, "site_moments_μB": {"Ce": [0.84, -0.84], "V1": [0.08, -0.03], "V2": [0.04, -0.04]}, "with_spin_orbit": {"sizes_of_spin_moments_μB": {"Ce": 0.82}}, "without_it_on_the_same_k_points": {"sizes_of_spin_moments_μB": {"Ce": 0.84}}, "list_of_orders": [{"order": "the ground state's order (spins opposed in half of the Ce–Ce pairs at 4.43 Å, half at 6.26 Å, all at 7.03 Å and all at 7.24 Å)", "energy_meV_per_magnetic_atom": -22}, {"order": "spins opposed in half of the Ce–Ce pairs at 4.43 Å, half at 6.26 Å, none at 7.03 Å and all at 7.24 Å", "energy_meV_per_magnetic_atom": -22}, {"order": "spins opposed in all of the Ce–Ce pairs at 4.43 Å, all at 6.26 Å, none at 7.03 Å and none at 7.24 Å", "energy_meV_per_magnetic_atom": -0.4}, {"order": "spins opposed in half of the Ce–Ce pairs at 4.43 Å, half at 6.26 Å, none at 7.03 Å and none at 7.24 Å", "energy_meV_per_magnetic_atom": 0.0}, {"order": "parallel spins", "energy_meV_per_magnetic_atom": 0}]}, "structure": {"cell": {"a": 7.04, "b": 14.449, "c": 7.247}, "sites": [["Ce", "4d", 0.153, 0.0483, 0.25], ["V", "4c", 0.4703, 0.25, 0], ["V", "4d", 0.1774, 0.7711, 0.25], ["I", "4d", 0.2953, 0.4423, 0.25], ["O", "4c", 0.7444, 0.25, 0], ["O", "4d", 0.0079, 0.6928, 0.25], ["O", "4d", 0.0801, 0.8749, 0.25], ["O", "4d", 0.4631, 0.7782, 0.25], ["O", "4d", 0.4749, 0.9957, 0.25], ["O", "8e", 0.1752, 0.51, 0.0707], ["O", "8e", 0.337, 0.1576, 0.0439]], "relaxed_in": "r²SCAN", "starting_structure": "a measured one from the Crystallography Open Database"}, "ground_state": {"method": "r²SCAN", "program": "dft", "energy_above_hull_meV_per_atom": 22}, "notes_on_the_results": {"notes": ["By their coarse meshes of k-points, the list's energies can be several meV off.", "The magnetic order is undecided, since the states that were compared may fill their orbitals differently. The values are for the one that ends lowest. Its opposed Ce moments are equal, as in an antiferromagnet, and it counts as ferrimagnetic only because the cell that was calculated lacks the symmetry that relates their sites in the structure that is given. Spins are opposed in half of the Ce–Ce pairs at 4.44 Å and in half at 6.24 Å.", "This is the lowest state found from 12 collinear starts. The list's distances and energies, per Ce, are from rougher runs with fewer k-points, on the structure relaxed from parallel spins. With the two compared states relaxed and with the full k-points, this state lies 23 meV per Ce below parallel spins. The list leaves out further states, from +0.2 up.", "In our runs on such 4f spins, the parallel order and the best opposed one mostly lie within a few meV, so a difference this large probably comes from another filling of the 4f orbitals. So the order is in doubt.", "In its magnetic order, a distortion shifts atoms by up to 0.02 Å, which is averaged out in the structure that is given.", "The ground state's band edges weren't searched for again with spin–orbit coupling, so its gap with that may be too wide."]}}